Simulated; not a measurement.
{"formula": "NiMoO4·H2O", "space_group": "C2/c", "property": "effective masses", "method": {"name": "r²SCAN+U without spin–orbit coupling or phonons, as the bare bands' conductivity masses, averaged over each edge's carriers at 300 K", "program": "The DFT code and BoltzTraP2 26.3.1"}, "notes": ["A carrier's mass is the harmonic mean over directions.", "The distance to the next band is the least at one k-point, among the states within 0.1 eV of the edge.", "The moments are held in their order, which a real crystal may have lost at 300 K. Another order, even of nearly the same energy, can halve or double a heavy mass.", "These masses can depend strongly on the U, and with the same U two codes differed by a quarter in one of our tests. Real carriers in such a crystal may hop as small polarons, which are left out.", "Coordinates of k are in the reciprocal axes of the conventional cell.", "The remaining notes are on the crystal's structure and ground state.", "In our tests on oxides of divalent Mn or Ni, the gap in r²SCAN with a U was mostly too narrow, by up to 1.8 eV.", "r²SCAN+U can choose the wrong magnetic order, or give one to a crystal that really has none."], "caution": "Some of these results are doubtful; see the notes after them.", "structure": {"cell": {"a": 7.071, "b": 8.534, "c": 7.778, "beta": 117.77}, "sites": [["Ni", "4a", 0, 0, 0], ["Mo", "4e", 0, 0.3193, 0.25], ["O", "4e", 0, 0.8806, 0.25], ["O", "8f", 0.1244, 0.2041, 0.1412], ["O", "8f", 0.202, 0.435, 0.4292], ["H", "8f", 0.1249, 0.1898, 0.8062]], "relaxed_in": "r²SCAN+U (U = 2.4 eV on Ni and 2.7 eV on Mo)", "starting_structure": "a calculated one from the Open Quantum Materials Database"}, "values": {"electron_mass_mₑ": 3.2, "electron_masses_by_direction_mₑ": {"along b": 2.2, "at 9° from the normal to the bc plane": 3.4, "at 9° from c": 5.7}, "electron_density_of_states_mass_mₑ": 3.9, "effective_density_of_conduction_states_at_300_K_per_cm3": 2e+20, "conduction_bottom_at": "zone-boundary point k = (0.5, 0.5, 0)", "distance_to_the_next_conduction_band_of_its_spin_eV": 0.41, "hole_mass_mₑ": 2.7, "hole_masses_by_direction_mₑ": {"along b": 1.5, "at 5° from a": 2.5, "at 5° from the normal to the ab plane": 15}, "hole_density_of_states_mass_mₑ": 4.3, "effective_density_of_valence_states_at_300_K_per_cm3": 2.2e+20, "valence_top_at": "zone-boundary point k = (0.5, 0.5, 0)", "distance_to_the_next_valence_band_of_its_spin_eV": 0.27}, "ground_state": {"method": "r²SCAN+U", "program": "dft", "energy_above_hull_meV_per_atom": 7, "magnetic_order": "antiferromagnetic"}, "notes_on_the_results": {"on_the_method": {"known_error": "We have no test on magnets or on bands as narrow as its electrons', whose masses depend strongly on the functional and the U, and whose real carriers often hop as small polarons."}}, "run_times": {"this_property": ["r²SCAN+U single point with band energies, 5 runs (18 atoms, 175 k-points, spin-polarised): from 26 s (bands at 270 k-points) to 97 s (bands at 320 k-points) on 16 vCPUs, summing to 4.2 min.", "BoltzTraP2, band interpolation and Boltzmann transport (18 atoms, 8 bands, 666 irreducible k-points): 12 s on 4 vCPUs (AMD EPYC).", "Together these used 67 vCPU-minutes."]}}